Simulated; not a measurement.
{"material": "amorphous SiO₂/largely crystalline HfO₂ with an oxide layer of 75% Ti and 25% Mg", "family": "dipole layers between amorphous silica and largely crystalline hafnia", "design": {"dopant": "Mg", "codopant": "Ti", "share": 75}, "added_cations_1e14_per_cm2": {"Mg": 1.81, "Ti": 5.44}, "method": "Learned potentials made this structure. NEP89 quenched the two films, and PET-MAD relaxed them, and then, with every mass set to 25 u, melted the middle of the stack at 5000 K, held it at 3200 K for 4.5 ps, cooled it to 1400 K in 9 ps and then to 100 K, and relaxed it. r²SCAN at 500 eV (PAW, Γ point, dipole correction) then relaxed it for up to 12 steps, towards 0.12 eV/Å. Atoms tagged 0 stayed where the potentials put them, and those tagged 2 moved as one body. The undoped stacks' and crystalline oxides' values were calculated beforehand in the DFT code, with the same PAW files. A threshold shift is the vacuum step of a blank, which is the same stack with a layer of HfO₂, less this stack's.", "check_against_measurements": "This method missed its check: for six elements, differences between mean shifts were 0.32 V off, where 0.25 was allowed and predicting no change gives 0.44. That supports a large change's direction, and not its size. The other quantities are unchecked. Measured with Ti alone, in other stacks: about +0.25 V for 1 nm of its oxide (Maeng et al., Applied Physics Letters 96, 082905, 2010).", "limits": "There is no silicon channel, gate metal or fixed charge, and the layer was put at the interface by hand. The potentials have no explicit long-range electrostatics. PET-MAD's energies favour large dipoles more than r²SCAN's do, so it probably exaggerates differences between layers. The slab's free faces can set its gap. The melt's height is fixed by an assumed volume for each oxide, which the added thickness mostly repeats.", "note": "This is one small glass. Its step scatters from glass to glass by 0.6 to 1.2 V, depending on the layer, so only the mean of many is a prediction. A state's shares are as the DFT code divides it among the atoms, and another division would give other shares.", "zero_of_the_shifts": "The blank only adds HfO₂ to HfO₂, which should shift nothing, yet its vacuum step lies 0.26 ± 0.05 V from that of the stack with no layer, for an unknown cause. So the zero of these shifts is unsure by about that much, and those from the blank were mostly more negative than the measured ones. This layer's mean shift is negative from the blank and positive from the stack with no layer, so the calculation doesn't show which way it moves a threshold.", "threshold_shift_of_all_cells_V": {"mean": -0.209, "standard_error": 0.064, "cells": 125, "mean_from_the_stack_with_no_layer": 0.057}, "r2SCAN": {"vacuum_step_hafnia_less_silica_eV": -1.098, "slab_gap_eV": 2.897, "highest_filled_state_shares": {"O": 0.95, "Si": 0.0, "Hf": 0.05, "Ti": 0.0, "Mg": 0.0}, "lowest_empty_state_shares": {"O": 0.23, "Si": 0.0, "Hf": 0.04, "Ti": 0.72, "Mg": 0.0}, "threshold_shift_V": 0.099, "largest_force_left_eV_per_angstrom": 0.103, "dopants": {"Mg": {"effective_coordination_number": 4.39, "oxygen_bond_angstrom": 2.025, "share_of_its_oxygens_on_Si": 0.43, "share_of_its_oxygens_on_Hf": 0.57}, "Ti": {"effective_coordination_number": 4.16, "oxygen_bond_angstrom": 1.866, "share_of_its_oxygens_on_Si": 0.14, "share_of_its_oxygens_on_Hf": 0.67}}, "Si_O_Si_bridges": 44, "oxygens_on_one_Si": 8, "O_O_bonds": 0}, "structure_from_the_learned_potentials": {"cell_angstrom": [10.5, 10.5, 29.0], "elements": "O O Si Si Si Si O Si O O O Si O O O O O O O O Si Si Si Si O O O O O O O Si O O O O O O Si O Si O O O Si Si Si Si O O Si Si Si O O O Si O O O O O O Si Si Si O O O O O O Hf O O O Hf O Hf O O Hf Hf O Hf O O O O Hf O Hf Hf O O O O O O O O O O O O O O O O Hf O O Hf Hf O Hf O O O O Hf Hf Hf O Hf Hf Hf Hf O O O O O O Hf O O O O Hf Hf O O Hf O Ti O O Ti O O Mg Mg O Ti Ti O Ti O O Ti O O O O O", "tags": "0100001111100111010100100100001000100110110110111110111110110001001100001121112222212221222111221122212121111112122221121212122112112221121121211111111111111111111111", "positions_angstrom": [[1.488, 1.186, 7.052], [3.447, 1.536, 9.743], [5.208, 3.607, 6.396], [2.001, 6.512, 8.617], [0.108, 1.765, 7.746], [2.524, 10.424, 6.826], [9.164, 3.212, 11.274], [8.928, 0.256, 12.32], [3.827, 3.256, 11.714], [3.132, 0.737, 12.174], [8.126, 1.057, 13.465], [10.142, 4.735, 8.046], [2.964, 9.984, 8.345], [9.715, 8.567, 10.504], [4.735, 9.907, 10.536], [9.675, 9.442, 12.996], [0.076, 7.246, 5.252], [8.986, 8.099, 19.626], [6.92, 10.474, 6.264], [3.388, 7.396, 14.351], [5.449, 0.636, 6.598], [6.545, 5.991, 6.538], [4.318, 1.359, 16.574], [3.738, 6.014, 6.261], [5.057, 3.62, 8.012], [6.766, 3.692, 9.824], [7.717, 6.801, 5.782], [5.443, 2.107, 5.919], [2.614, 6.814, 5.428], [1.752, 9.341, 5.894], [2.273, 7.192, 10.014], [5.653, 4.68, 9.076], [9.348, 0.839, 7.237], [1.266, 7.563, 7.621], [7.225, 7.885, 10.548], [9.539, 5.99, 7.226], [3.376, 6.123, 7.846], [3.167, 8.567, 12.017], [8.148, 4.232, 10.461], [9.103, 8.836, 6.367], [4.089, 9.888, 12.067], [10.475, 1.748, 9.349], [10.342, 3.314, 7.266], [10.25, 1.058, 11.899], [4.22, 4.807, 11.688], [9.23, 7.217, 6.182], [2.941, 2.03, 11.195], [7.377, 6.934, 11.888], [4.673, 5.275, 10.195], [9.113, 4.632, 9.255], [10.461, 2.271, 10.873], [4.172, 0.146, 9.224], [2.395, 7.239, 11.613], [6.228, 7.308, 12.93], [7.619, 5.417, 11.387], [0.909, 7.392, 12.239], [9.987, 8.094, 12.065], [7.96, 9.428, 8.462], [1.469, 2.74, 11.157], [7.995, 10.374, 11.043], [6.523, 4.466, 5.97], [3.907, 4.44, 5.833], [3.986, 0.092, 6.079], [8.195, 9.077, 10.038], [1.427, 7.761, 6.004], [8.323, 10.082, 7.035], [5.663, 0.731, 15.988], [5.113, 9.775, 13.291], [5.176, 6.732, 6.071], [1.083, 5.178, 8.657], [6.45, 5.825, 8.188], [5.37, 0.556, 8.218], [7.429, 1.376, 19.609], [2.0, 5.583, 19.915], [7.508, 4.202, 21.925], [2.404, 2.909, 19.4], [1.833, 7.23, 15.522], [9.181, 5.547, 20.031], [7.509, 7.983, 23.304], [0.513, 6.737, 21.723], [4.008, 4.208, 21.935], [5.759, 5.319, 22.208], [4.006, 7.986, 23.31], [0.739, 3.118, 14.222], [5.759, 0.075, 22.217], [0.508, 4.207, 21.934], [9.258, 1.437, 23.697], [2.551, 7.413, 17.353], [2.257, 1.442, 23.704], [4.008, 2.738, 23.328], [5.758, 1.439, 23.695], [0.349, 6.719, 19.633], [7.458, 6.732, 19.581], [5.616, 2.849, 20.026], [2.258, 9.134, 23.741], [2.258, 3.887, 23.748], [3.687, 0.438, 17.813], [3.008, 1.466, 15.542], [9.255, 3.883, 23.746], [0.511, 9.461, 21.925], [4.001, 1.489, 21.741], [4.168, 5.245, 17.91], [2.257, 6.692, 23.688], [0.049, 7.786, 14.878], [7.507, 1.485, 21.739], [9.853, 2.999, 19.379], [7.45, 5.384, 17.991], [6.513, 7.92, 18.305], [5.86, 5.554, 20.03], [5.835, 4.115, 18.548], [5.666, 6.004, 15.292], [3.996, 6.737, 21.724], [9.263, 2.602, 14.576], [0.51, 7.984, 23.309], [5.76, 9.13, 23.736], [2.258, 0.08, 22.222], [7.508, 9.457, 21.918], [3.963, 8.474, 19.102], [7.844, 10.466, 18.216], [4.007, 9.462, 21.925], [2.413, 9.35, 18.322], [0.508, 2.738, 23.329], [4.088, 1.554, 19.602], [9.26, 6.687, 23.676], [0.745, 1.713, 19.699], [9.258, 5.318, 22.208], [2.258, 5.324, 22.213], [4.674, 7.267, 17.79], [5.735, 0.336, 20.022], [5.761, 3.884, 23.747], [0.31, 5.481, 17.95], [0.648, 0.534, 18.032], [5.756, 6.69, 23.675], [0.51, 1.489, 21.742], [7.508, 2.736, 23.325], [2.374, 0.292, 20.07], [9.378, 0.449, 20.108], [9.257, 9.128, 23.734], [9.593, 8.932, 17.003], [9.113, 4.197, 18.029], [9.26, 0.074, 22.218], [7.464, 2.863, 18.269], [7.507, 6.731, 21.721], [2.216, 4.602, 18.108], [4.629, 2.622, 17.605], [5.172, 7.598, 14.481], [1.638, 2.95, 16.893], [7.415, 3.513, 14.455], [1.276, 0.826, 16.263], [4.159, 3.61, 14.835], [10.2, 0.688, 15.27], [6.668, 9.5, 16.94], [6.479, 0.206, 14.291], [5.431, 4.853, 12.729], [5.76, 4.37, 14.422], [9.495, 9.259, 15.239], [3.02, 5.822, 12.098], [9.468, 9.577, 18.683], [2.06, 5.225, 15.826], [0.794, 8.613, 19.176], [2.252, 3.477, 15.201], [9.399, 3.289, 16.334], [8.826, 7.143, 12.592], [7.697, 9.34, 15.169], [1.82, 9.617, 16.229], [5.107, 8.43, 16.155]]}, "structure_after_r2SCAN": {"cell_angstrom": [10.5, 10.5, 29.0], "elements": "O O Si Si Si Si O Si O O O Si O O O O O O O O Si Si Si Si O O O O O O O Si O O O O O O Si O Si O O O Si Si Si Si O O Si Si Si O O O Si O O O O O O Si Si Si O O O O O O Hf O O O Hf O Hf O O Hf Hf O Hf O O O O Hf O Hf Hf O O O O O O O O O O O O O O O O Hf O O Hf Hf O Hf O O O O Hf Hf Hf O Hf Hf Hf Hf O O O O O O Hf O O O O Hf Hf O O Hf O Ti O O Ti O O Mg Mg O Ti Ti O Ti O O Ti O O O O O", "tags": "0100001111100111010100100100001000100110110110111110111110110001001100001121112222212221222111221122212121111112122221121212122112112221121121211111111111111111111111", "positions_angstrom": [[1.488, 1.186, 7.052], [3.454, 1.544, 9.729], [5.208, 3.607, 6.396], [2.001, 6.512, 8.617], [0.108, 1.765, 7.746], [2.524, 10.424, 6.826], [9.165, 3.226, 11.264], [8.936, 0.245, 12.322], [3.825, 3.261, 11.684], [3.114, 0.746, 12.159], [8.109, 1.008, 13.471], [10.142, 4.735, 8.046], [2.964, 9.984, 8.345], [9.692, 8.515, 10.5], [4.702, 9.888, 10.539], [9.702, 9.438, 12.984], [0.076, 7.246, 5.252], [8.934, 8.068, 19.662], [6.92, 10.474, 6.264], [3.329, 7.362, 14.372], [5.449, 0.636, 6.598], [6.545, 5.991, 6.538], [4.314, 1.276, 16.61], [3.738, 6.014, 6.261], [5.057, 3.62, 8.012], [6.761, 3.692, 9.829], [7.717, 6.801, 5.782], [5.443, 2.107, 5.919], [2.614, 6.814, 5.428], [1.752, 9.341, 5.894], [2.259, 7.186, 10.02], [5.653, 4.68, 9.076], [9.348, 0.839, 7.237], [1.266, 7.563, 7.621], [7.184, 7.906, 10.553], [9.539, 5.99, 7.226], [3.376, 6.123, 7.846], [3.08, 8.588, 12.029], [8.144, 4.241, 10.455], [9.103, 8.836, 6.367], [4.046, 9.881, 12.067], [10.47, 1.735, 9.351], [10.342, 3.314, 7.266], [10.243, 1.075, 11.911], [4.227, 4.807, 11.685], [9.23, 7.217, 6.182], [2.935, 2.036, 11.178], [7.33, 6.946, 11.887], [4.679, 5.285, 10.193], [9.107, 4.633, 9.246], [10.455, 2.275, 10.871], [4.172, 0.146, 9.224], [2.363, 7.228, 11.622], [6.159, 7.282, 12.917], [7.625, 5.448, 11.356], [0.863, 7.322, 12.237], [9.959, 8.071, 12.072], [7.96, 9.428, 8.462], [1.464, 2.745, 11.148], [8.02, 10.372, 11.032], [6.523, 4.466, 5.97], [3.907, 4.44, 5.833], [3.986, 0.092, 6.079], [8.188, 9.066, 10.035], [1.427, 7.761, 6.004], [8.323, 10.082, 7.035], [5.633, 0.602, 16.006], [5.072, 9.757, 13.284], [5.176, 6.732, 6.071], [1.083, 5.178, 8.657], [6.45, 5.825, 8.188], [5.37, 0.556, 8.218], [7.342, 1.278, 19.693], [1.916, 5.505, 19.997], [7.461, 4.146, 21.99], [2.476, 2.812, 19.463], [1.779, 7.161, 15.538], [9.13, 5.503, 20.068], [7.462, 7.927, 23.369], [0.466, 6.68, 21.787], [3.961, 4.152, 21.999], [5.712, 5.263, 22.273], [3.96, 7.93, 23.374], [0.721, 3.036, 14.274], [5.712, 0.019, 22.281], [0.461, 4.151, 21.999], [9.211, 1.381, 23.761], [2.554, 7.412, 17.324], [2.21, 1.386, 23.769], [3.961, 2.682, 23.393], [5.712, 1.383, 23.759], [0.293, 6.69, 19.697], [7.405, 6.683, 19.635], [5.608, 2.737, 20.06], [2.212, 9.078, 23.806], [2.211, 3.831, 23.812], [3.666, 0.38, 17.858], [2.997, 1.413, 15.597], [9.208, 3.826, 23.811], [0.464, 9.405, 21.989], [3.954, 1.433, 21.806], [4.085, 5.15, 18.009], [2.21, 6.636, 23.752], [-0.002, 7.757, 14.894], [7.46, 1.428, 21.804], [10.292, 3.201, 19.229], [7.399, 5.356, 18.02], [6.441, 7.859, 18.367], [5.835, 5.47, 20.089], [5.839, 4.044, 18.608], [5.636, 5.927, 15.276], [3.949, 6.681, 21.788], [9.258, 2.538, 14.614], [0.463, 7.928, 23.374], [5.713, 9.074, 23.801], [2.211, 0.024, 22.286], [7.461, 9.401, 21.982], [3.899, 8.398, 19.144], [7.774, 10.402, 18.268], [3.96, 9.406, 21.989], [2.369, 9.29, 18.34], [0.461, 2.681, 23.393], [4.06, 1.463, 19.666], [9.212, 6.631, 23.741], [0.751, 1.644, 19.756], [9.211, 5.262, 22.273], [2.211, 5.268, 22.278], [4.616, 7.179, 17.844], [5.677, 0.217, 20.112], [5.714, 3.828, 23.812], [0.296, 5.581, 17.944], [0.612, 0.502, 18.067], [5.71, 6.634, 23.739], [0.463, 1.433, 21.806], [7.461, 2.679, 23.389], [2.346, 0.226, 20.12], [9.336, 0.493, 20.13], [9.21, 9.072, 23.799], [9.539, 8.919, 17.038], [9.136, 4.234, 18.039], [9.213, 0.018, 22.282], [7.609, 2.88, 18.533], [7.46, 6.675, 21.785], [2.132, 4.498, 18.24], [4.727, 2.535, 17.596], [5.12, 7.527, 14.504], [1.646, 2.907, 16.933], [7.364, 3.427, 14.475], [1.243, 0.804, 16.299], [4.115, 3.558, 14.792], [10.128, 0.659, 15.324], [6.637, 9.408, 16.957], [6.457, 0.143, 14.29], [5.448, 4.815, 12.717], [5.735, 4.297, 14.415], [9.467, 9.227, 15.262], [3.032, 5.828, 12.099], [9.418, 9.551, 18.716], [2.013, 5.184, 15.814], [0.753, 8.573, 19.214], [2.248, 3.442, 15.234], [9.338, 3.287, 16.35], [8.762, 7.177, 12.622], [7.67, 9.271, 15.169], [1.767, 9.601, 16.256], [5.091, 8.324, 16.18]]}, "run_times": ["melt and quench of 2 cells with the learned potential PET-MAD, 64 runs (166 atoms): 2,293 to 5,733 s each on 4 vCPUs (AMD EPYC, Intel Xeon).", "r²SCAN relaxation, 127 runs (166 atoms): 90 to 1,188 s each on 16 vCPUs (AMD EPYC, Intel Xeon).", "HSE06 single point, 4 runs (166 atoms): 429 to 590 s each on 16 vCPUs (AMD EPYC)."]}